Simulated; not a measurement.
{"material": "amorphous Hf₈₀Ta₁₅Zr₅ oxide", "nominal_atomic_percent": {"Hf": 26.02, "O": 67.48, "Ta": 4.88, "Zr": 1.63}, "how_its_cells_were_made": "The learned potential PET-MAD-S 1.6 cooled 6 melts of about 100 atoms (starting temperature 4000 to 4500 K) at 87 to 99 K/ps, with its pressure corrected to DFT's, to 45% of their starting temperature, and then to 300 K in a few ps. VASP, in r²SCAN+rVV10 without spin, then relaxed each glass's atoms and volume at 0 K. Springs kept the hot anions from pairing. So fast a quench leaves more disorder than a real glass has, and the composition may really crystallise or unmix.", "cell": "Number 1 of 6. One cell's values scatter about the glass's.", "atoms_in_the_cell": {"Hf": 26, "O": 66, "Ta": 4, "Zr": 2}, "structure": {"method": "A learned potential's quench, last relaxed in r²SCAN+rVV10 by our DFT code.", "cubic_cell_side_angstrom": 10.683, "positions_angstrom": {"Hf": [[10.22, 8.59, 10.08], [6.66, 0.45, 5.73], [7.81, 0.77, 9.21], [7.61, 2.61, 1.14], [9.74, 4.89, 3.21], [7.34, 10.47, 2.47], [4.59, 8.85, 4.51], [5.06, 2.8, 3.35], [2.81, 8.57, 1.2], [0.2, 0.69, 0.95], [6.07, 8.42, 10.41], [1.65, 3.65, 5.67], [6.32, 8.33, 7.35], [2.74, 3.28, 9.13], [9.89, 1.45, 3.91], [5.85, 3.25, 8.12], [1.97, 3.41, 1.97], [10.29, 3.79, 10.41], [9.34, 3.59, 6.87], [2.67, 8.47, 8.63], [9.6, 8.71, 6.72], [8.15, 6.09, 9.78], [2.39, 0.34, 3.37], [0.27, 6.1, 8.23], [4.69, 5.04, 0.72], [3.21, 6.29, 3.47]], "O": [[7.61, 5.74, 3.45], [9.69, 6.78, 2.39], [8.51, 8.86, 3.12], [10.18, 6.49, 10.07], [3.04, 3.91, 0.35], [9.14, 0.7, 2.12], [4.73, 4.41, 9.41], [7.36, 3.86, 6.76], [10.45, 2.59, 5.47], [3.04, 10.11, 5.07], [3.43, 1.9, 2.59], [4.98, 7.12, 3.46], [9.24, 9.96, 8.75], [0.86, 1.81, 2.63], [2.27, 6.54, 7.98], [8.24, 0.79, 4.63], [2.41, 10.27, 7.82], [8.98, 7.05, 7.77], [10.67, 10.43, 6.46], [8.93, 4.85, 5.21], [9.34, 1.99, 10.65], [1.6, 2.04, 7.69], [6.18, 9.96, 4.08], [1.11, 4.49, 9.23], [8.95, 3.11, 2.86], [3.69, 4.45, 2.67], [6.56, 1.66, 2.73], [0.29, 4.47, 1.47], [9.25, 4.59, 8.68], [6.55, 7.04, 8.91], [1.21, 2.36, 0.07], [0.62, 10.56, 9.8], [5.79, 4.27, 4.46], [7.78, 9.48, 6.48], [5.38, 5.17, 6.9], [1.59, 8.14, 10.34], [4.22, 2.04, 8.14], [3.31, 7.35, 5.35], [0.29, 4.82, 6.68], [8.45, 4.57, 0.51], [6.59, 7.14, 5.72], [5.14, 9.86, 6.47], [8.28, 7.92, 0.09], [6.84, 1.38, 7.54], [10.25, 7.91, 4.99], [1.97, 10.45, 1.43], [6.34, 6.39, 0.62], [10.38, 9.27, 1.26], [6.36, 8.88, 1.63], [0.37, 10.28, 3.72], [3.51, 6.63, 1.34], [5.89, 3.69, 1.56], [2.9, 4.21, 7.3], [3.77, 9.51, 2.79], [4.07, 8.78, 10.24], [5.09, 1.68, 5.24], [4.36, 7.69, 7.68], [1.01, 4.41, 3.82], [9.58, 1.84, 8.05], [2.39, 1.86, 5.1], [0.51, 8.25, 8.08], [7.17, 0.58, 0.47], [1.62, 7.71, 2.87], [6.58, 9.7, 8.98], [3.12, 4.98, 5.09], [6.97, 2.74, 9.69]], "Ta": [[0.38, 0.59, 8.04], [3.68, 5.97, 6.74], [10.49, 8.45, 3.19], [6.99, 5.3, 5.35]], "Zr": [[7.59, 7.24, 2.19], [3.45, 0.83, 6.52]]}}, "density": {"method": "The volume that VASP's r²SCAN+rVV10 gave after the learned potential's quench.", "known_error": "It was 4% from the measured density (root mean square) in 45 oxide glasses and dense films.", "g_per_cm3": 8.99}, "thermal_conductivity": {"method": "Calculated by the harmonic theory of Allen and Feldman, in r²SCAN+rVV10 without spin, by our plane-wave PAW DFT code. That relaxed the cell's atoms again at its volume, to 0.003 eV/Å, and found its force constants by perturbation theory, at 500 eV and Γ. They were interpolated to 4×4×4 wavevectors, with the long-ranged forces of the Born charges. A mode's diffusivity sums its couplings to the others by the heat flux, and we gave that sum's delta function a Gaussian's standard deviation of 1.2 meV, which is four spacings of the lower half of the modes. The modes have Bose–Einstein statistics, and the structure is frozen at every temperature. Anharmonicity, the long free paths of sound waves, any electrons' heat and a film's interfaces are left out.", "known_error": "It usually reads low, and it failed its check on films. For about 55 bulk oxide glasses at room temperature, it gave a median 0.8 of the measured value, and 0.65 to 1.1 for eight in ten. About a quarter of those were measured as diffusivities, which we multiplied by our own heat capacities. For 19 oxide and nitride films the median was 0.8 too, but that range was 0.5 to 1.6, and it predicted the changes between one laboratory's films no better than assuming none. In–Zn and In–Ga–Zn oxides read 0.45 to 0.75, and no oxide of Hf or Zr could be checked. Other temperatures are nearly unchecked, and the cold values can be much lower still, as Si₃N₄'s was at 100 K.", "at_300_k_w_per_m_k": 0.848, "along_x_y_and_z_at_300_k_w_per_m_k": [0.844, 0.823, 0.877], "by_temperature_w_per_m_k": {"100 K": 0.408, "150 K": 0.568, "200 K": 0.691, "250 K": 0.782, "300 K": 0.848, "400 K": 0.932, "500 K": 0.979, "600 K": 1.01}}, "dielectric_response": {"method": "Perturbation theory in r²SCAN+rVV10 by our DFT code, on a shifted 2×2×2 mesh, with the ions' part from the harmonic modes at Γ. One soft mode can dominate that part in a cell.", "known_error": "These weren't themselves checked against measurements. In 356 oxide cells both constants were a median 2% above those of a method in VASP, whose static constant erred by about 25% against measured oxides. That one was 1.6 to 1.8 times too high for five of nine films with much La or Zr, and only 0.4 to 0.6 of the four highest measured constants, those of Nb₂O₅, SrTa₂O₆, LaLuO₃ and a bismuth borate.", "electronic_dielectric_constant": 4.41, "static_dielectric_constant": 18.8, "mean_born_charges_e": {"Hf": 5.05, "O": -2.51, "Ta": 5.92, "Zr": 5.17}}, "run_times": ["r²SCAN+rVV10 relaxation, perturbation theory with a field and Allen–Feldman sums in our DFT code (98 atoms): 858 s on 16 vCPUs (AMD EPYC)."]}